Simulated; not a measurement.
{"formula": "Nb2Co3Ga", "space_group": "P6_3/mmc", "property": "magnetic moments under pressure", "method": {"name": "r²SCAN, from cells of slightly less and more volume with the shape and atoms relaxed, at 0 K", "program": "dft", "known_error": "In our tests of r²SCAN on three strongly magnetic metals, the net moment's fall with pressure was within 12% of the measured one in two of them, but three times too small in YFe₂, and in 29 crystals whose d ln m/d ln V was 1 or more, another meta-GGA found no magnetic order in half, and typically differed by a factor of two in the rest."}, "notes": ["The remaining notes are on the crystal's structure and ground state.", "r²SCAN puts the magnetic metals Cr, Fe and Co too low in energy beside many of their compounds, so one that has been made can seem unstable, most of all where that element is among its competing phases.", "r²SCAN can give a metal moments that are too large, or that the real one lacks, and can choose the wrong order."], "values": {"log_moment_slope_with_log_volume": 0.93, "hydrostatic_bulk_modulus_GPa": 187}, "structure": {"cell": {"a": 4.833, "c": 8.137}, "sites": [["Nb", "4f", "1/3", "2/3", 0.0695], ["Co", "6h", 0.8275, 0.655, 0.25], ["Ga", "2a", 0, 0, 0]], "relaxed_in": "r²SCAN", "starting_structure": "a calculated one from the Materials Project"}, "ground_state": {"method": "r²SCAN", "program": "dft", "energy_above_hull_meV_per_atom": 55, "magnetic_order": "ferromagnetic"}, "notes_on_the_results": {"notes": ["With 2% less and more volume (steps of 0.02 in ln V), and the shape and atoms relaxed, in the same magnetic order, the pressure changes by +3.87 and −3.59 GPa, which is a bulk modulus of 187 GPa. Each 1% of volume changes a by 0.31% and c by 0.38%.", "The integral of the spin density's size, which is 1.21 μB per atom, changes by −2.03% when squeezed and by +1.70% when stretched, so d ln m/d ln V is 0.93. The net moment changes by −0.115 and +0.092 μB per formula unit."]}, "run_times": {"this_property": ["r²SCAN relaxation in a fixed cell, 5 runs (12 atoms, 600 k-points, spin-polarised): from 9 s (2 steps) to 34 s (4 steps) on 16 vCPUs, summing to 2.1 min."]}}